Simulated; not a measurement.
{"property": "adsorption energy", "adsorbate": "InMe2(dmp)", "adsorbate_name": "(3-dimethylaminopropyl)dimethylindium", "adsorbate_formula": "C7H18InN", "surface": "bare amorphous InGaZnO₄", "series": ["Adsorption of compounds of In on bare amorphous InGaZnO₄, changing the ligands"], "definition": "The energy of the slab with one adsorbate, less those of the relaxed clean slab and the free adsorbate, so that a negative one means binding. It has no zero-point, thermal or spin–orbit term.", "method": "Plane-wave PAW DFT, with a dipole correction and Gaussian smearing of 0.01 eV, extrapolated to none. r²SCAN+rVV10 relaxed the slabs at a cutoff of 570 eV with the Γ point. rev-vdW-DF2, RPBE-D3, HSE06-D3 and ωB97M-V are self-consistent single points on those structures, at 510 eV (570 for ωB97M-V). D3 is the dftd3 library's, with zero damping for RPBE and Becke–Johnson damping for HSE06. The free adsorbate is in a box, at Γ, relaxed from a conformer that the learned potential OrbMol chose. The DFT code's cutoffs are the middle of a smooth edge, and its single points have its search for lower electronic states. The slab's runs have no spin, and that with the adsorbate was tested for a magnetic state.", "slab": "The slab was cut from a glass that the learned potential PET-MAD-S 1.6 quenched from the melt, and that r²SCAN+rVV10 relaxed to zero stress. Its lower part is held, and carries three split water molecules. That potential placed the water, and annealed the slab, and r²SCAN+rVV10 then chose among several forms. Its cell has 51 O, 12 Zn, 12 In, 12 Ga and 6 H, and one adsorbate on one side, which is 0.86 per nm².", "search": "The learned potential PET-MAD with D3 and another learned potential proposed poses from 240 starts and 48 further moves. DFT took a few steps in 13 trials, and went on to relax 5. The search was for the whole molecule, and didn't look for its reactions, whose products may lie much lower. Starts were put in contact, so a barrier may lie between the gas and a structure here.", "known_errors": "Against 25 measured energies of small molecules on bare MgO, TiO₂ and ZnO, r²SCAN+rVV10 passed our check. It missed them by 0.12 eV on average (20% of their mean), always binding too strongly, and changes between like cases by 0.08 eV (23%). The other methods' errors in the energies were 9% in rev-vdW-DF2, 17% in RPBE-D3, 24% in HSE06-D3 and 19% in ωB97M-V. None of those adsorbates had In, so this case counts as unchecked. In 76 adsorptions of molecules on silicon and, less often, its oxide and nitride, mostly weak ones, the mean differences from our values corrected to CCSD(T) were 8% (0.05 eV) for r²SCAN+rVV10, 10% for rev-vdW-DF2, 12% for ωB97M-V, 15% for RPBE-D3 and 17% for HSE06-D3. In 70 random cases, two searches that were at least as thorough as this one differed by over 0.05 eV in five (by up to 1.2 eV, or about 50%), and in a sixth only one of them found a minimum with the molecule whole. So a lower structure is missed in a few per cent or more. In 25 cases, 1.3 to 2 times the area moved the energy by 0.02 eV on average (1%), and 0.19 at most. In 27 cases on nine crystalline faces, a slab half as thick again moved it by 0.01 eV on average (1%) and 0.08 at most, but on rutile TiO₂(110) the thickness moved it by up to 0.3 eV (12%). ", "notes": ["This is one patch of 1.2 nm² of one glass, whose sites differ from each other and from other patches'."], "doubts": ["Some of these results are doubtful; see the notes after them."], "adsorption_energy_eV": {"r²SCAN+rVV10": -2.1, "rev-vdW-DF2": -1.72, "RPBE-D3": -1.67, "HSE06-D3": -2.04, "ωB97M-V": -2.05}, "agreement": "The 5 functionals agree on the sign. They span 0.43 eV, or 20% of r²SCAN+rVV10's value.", "lower_product_from_another_start": {"about": "So in r²SCAN+rVV10 the whole adsorbate is at best metastable. The barrier to this wasn't calculated and may be high, and other products may lie lower.", "binding": "It is split into C6H15InN (bonded to the surface's O) and CH3 (bonded to the surface's In). Within the adsorbate 1 In–C bond opened. Within the slab 1 In–O bond opened and 1 In–O bond formed.", "energy_from_the_same_zero_eV": {"r²SCAN+rVV10": -2.69, "rev-vdW-DF2": -2.41, "RPBE-D3": -2.38, "HSE06-D3": -2.67, "ωB97M-V": -2.73}}, "in_r²SCAN+rVV10": {"geometry": {"about": "A bond here is a distance within 0.4 Å of the sum of two covalent radii, or 0.3 Å with H.", "binding": "Its In is bonded to 1 O of the surface; 1 of its C is bonded to 1 Ga of the surface. Within the adsorbate 1 In–C bond opened.", "bonds_to_the_surface": {"adsorbate In (which had bonds to 3 C and 1 N) to surface O (which had bonds to 2 Ga)": {"ang": [2.09], "bond_index_ICOBI": [0.53]}, "adsorbate C (which had bonds to 1 C, 2 H and 1 In) to surface Ga (which had bonds to 4 O)": {"ang": [2.0], "bond_index_ICOBI": [0.76]}}, "height_of_its_lowest_C_over_the_outermost_O_ang": -0.48, "its_most_changed_bonds_free_and_adsorbed_ang": {"In–C": [[2.203, 3.771], [2.183, 2.16], [2.184, 2.176]], "In–N": [[2.411, 2.343]], "C–N": [[1.48, 1.492], [1.465, 1.477], [1.464, 1.473]]}, "largest_move_in_the_slab_but_for_H_ang": {"Ga": 0.35}, "shortest_distance_to_its_periodic_images_ang": 4.6}, "parts_of_the_energy_eV": {"straining_the_slab": 1.39, "straining_the_adsorbate": 3.46, "between_its_periodic_images_without_the_slab": 0.03, "joining_the_two_in_those_shapes": -6.98}, "rVV10's_term_within_the_whole_eV": -0.58, "bader_charges_e": {"net_on_the_adsorbate's_atoms": 0.34, "at_its_closest_bonds_before_and_after": {"adsorbate In (which had bonds to 3 C and 1 N)": [1.26, 1.44], "surface O (which had bonds to 2 Ga)": [-1.22, -1.3], "adsorbate C (which had bonds to 1 C, 2 H and 1 In)": [-0.32, -0.35], "surface Ga (which had bonds to 4 O)": [1.89, 1.76]}}, "dipole_of_the_free_adsorbate_debye": 3.37, "shift_of_the_vacuum_level_on_adsorption_eV": -2.02, "other_relaxed_structures": [{"binding": "Its In is bonded to 1 O of the surface; its N is bonded to 1 In of the surface; 1 of its C is bonded to 1 Zn of the surface. Within the adsorbate 1 In–N bond opened.", "closest_bonds": ["adsorbate In (which had bonds to 3 C and 1 N) to surface O (which had bonds to 1 Ga and 1 In), 2.19 Å", "adsorbate N (which had bonds to 3 C and 1 In) to surface In (which had bonds to 4 O), 2.40 Å"], "energy_from_the_same_zero_eV": -2.06}, {"binding": "1 of its C is bonded to 1 Zn of the surface; its In is bonded to 1 O of the surface. Within the adsorbate 1 In–C bond opened.", "closest_bonds": ["adsorbate C (which had bonds to 1 C, 2 H and 1 In) to surface Zn (which had bonds to 3 O), 1.99 Å", "adsorbate In (which had bonds to 3 C and 1 N) to surface O (which had bonds to 2 Ga), 2.19 Å"], "energy_from_the_same_zero_eV": -2.01}, {"binding": "Its In is bonded to 1 O of the surface; its N is bonded to 1 Zn of the surface. Within the adsorbate 1 In–N bond opened.", "closest_bonds": ["adsorbate In (which had bonds to 3 C and 1 N) to surface O (which had bonds to 2 Ga), 2.22 Å", "adsorbate N (which had bonds to 3 C and 1 In) to surface Zn (which had bonds to 3 O), 2.15 Å"], "energy_from_the_same_zero_eV": -1.98}], "structure": {"about": "In Å, from the slab's nearest atom, with z along the outward normal.", "cell_ang": [[10.829, 0.0, 0.0], [0.318, 10.751, 0.0], [0.0, 0.0, 32.0]], "adsorbate": ["In 1.59 -0.65 3.08", "C 2.32 1.30 2.47", "H 3.18 1.08 1.82", "H 2.69 1.96 3.26", "H 1.55 1.84 1.92", "C 2.55 -2.28 4.12", "H 3.61 -2.28 3.88", "H 2.44 -2.23 5.20", "H 2.13 -3.23 3.76", "C -1.28 0.94 1.22", "C -2.09 0.21 2.30", "C -1.56 0.34 3.72", "N -0.49 -0.60 4.16", "C -0.97 -1.99 4.07", "C -0.18 -0.29 5.57", "H -0.74 1.79 1.66", "H -1.97 1.42 0.51", "H -3.09 0.64 2.33", "H -2.25 -0.84 2.05", "H -1.17 1.36 3.87", "H -2.39 0.20 4.42", "H -0.24 -2.65 4.55", "H -1.07 -2.28 3.03", "H -1.94 -2.09 4.58", "H 0.58 -0.97 5.94", "H -1.08 -0.39 6.19", "H 0.18 0.74 5.64"], "nearest_atoms_of_the_slab": ["Ga 0.00 0.00 0.00", "O 0.69 -1.41 1.34", "Zn 2.62 1.87 -0.27", "O 0.82 1.60 -0.69", "O -4.23 -0.27 -0.04", "O 3.98 0.60 -0.87", "Zn -2.87 -0.55 -1.36", "O -1.01 -0.67 -1.46", "O -2.06 3.46 -1.81", "Zn -4.84 1.42 -0.71", "O 3.68 -2.13 0.73", "Zn 4.90 -0.96 0.04", "O 3.02 3.72 -0.32", "Ga 1.85 -2.24 0.21", "O -3.88 1.29 -2.42", "In -0.01 2.94 -2.06", "O 4.66 -5.07 1.70", "O -2.49 5.12 0.74", "O -5.03 3.26 -0.67", "O 2.16 -4.08 0.09", "Ga 4.04 -3.95 0.47", "O 0.13 4.66 -0.76", "Ga -1.70 5.05 -0.86"]}}, "orbital_levels_from_the_vacuum_eV": {"about": "A thin slab's edges differ from a thick crystal's, and may be those of either face. An empty level within 1.2 eV of the vacuum is left out.", "r²SCAN+rVV10": {"clean_slab_over_the_whole_zone": {"highest_filled": -7.22, "lowest_empty": -5.28}, "free_adsorbate": {"highest_filled": -5.24}, "with_the_adsorbate_on_the_mesh": {"highest_filled": -4.96, "lowest_empty": -3.26, "shares_of_those_on_the_adsorbate": [0.49, 0.03]}}, "HSE06": {"clean_slab_over_the_whole_zone": {"highest_filled": -8.01, "lowest_empty": -4.99}, "free_adsorbate": {"highest_filled": -5.79}, "with_the_adsorbate_on_the_mesh": {"highest_filled": -5.52, "lowest_empty": -2.96, "shares_of_those_on_the_adsorbate": [0.53, 0.02]}}}, "notes_on_the_results": {"doubts": ["It counts as whole, but has 1 In–C bond stretched by over 18%, and so has gone part of the way to a reaction."]}, "runs_below": "They are those on the slab with its adsorbate, and any that ran out of memory. The references' had like inputs, and are left out with their warnings. The first steps were stopped after six on purpose, which the DFT code can call a failure.", "run_times": ["relaxations with a learned potential, and not DFT (120 atoms): 69 s on one shared H100.", "search for poses with the learned potential PET-MAD-S 1.6.0 and D3 (120 atoms): 1,169 s on 16 vCPUs (Intel Xeon).", "r²SCAN+rVV10 first steps from several poses in the DFT code, 4 runs (120 atoms): 192 to 897 s each on 8 vCPUs (AMD EPYC, Intel Xeon).", "r²SCAN+rVV10 relaxation, 5 runs (120 atoms): 58 to 369 s each on 8 vCPUs (AMD EPYC, Intel Xeon).", "r²SCAN+rVV10 single point, 5 runs (120 atoms): 95 to 414 s each on 8 vCPUs (AMD EPYC, Intel Xeon).", "rev-vdW-DF2 and RPBE single points, 2 runs (120 atoms): 53 to 79 s each on 8 vCPUs (AMD EPYC).", "HSE06 single point, 2 runs (120 atoms): 672 to 858 s each on 8 vCPUs (Intel Xeon).", "run in the DFT code that needed more memory, 2 runs: 495 to 977 s each on 8 vCPUs (AMD EPYC, Intel Xeon).", "ωB97M-V single point, 2 runs (120 atoms): 849 to 994 s each on 16 vCPUs (Intel Xeon)."]}